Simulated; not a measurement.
{"formula": "Nd2NCl3", "space_group": "Pbcn", "property": "surface energy and band edges", "of": {"face": "(1 0 0)", "termination": "Cl, with Nd at 1.69 Å beneath it as cut"}, "method": {"name": "r²SCAN on a slab, with HSE06 for the band edges that are marked so", "program": "our DFT code", "known_error": "In our tests on ten faces, ionisation energies were on average 0.4 eV off in HSE06 and 0.8 in r²SCAN, and up to 1.1 and 1.7 too low (MgO), and seven faces' affinities 0.3 and 0.4 eV off on average, and up to 0.9 and 1.2; the surface energy is untested."}, "notes": ["The cut breaks 9.3 Nd–Cl (2.94 Å) bonds per nm², for the two new faces together.", "The band edges leave out the 4f levels of Nd, which may really lie in the gap and set the ionisation energy or the affinity.", "The slab is bare and stoichiometric. A learned potential (PET-OMat) chose its cut and starting positions, from which r²SCAN relaxed it, with its middle held. A reconstruction may have been missed.", "The remaining notes are on the crystal's structure and ground state.", "Nd is calculated as trivalent, with its 4f electrons held in the core, so their moment and levels are left out. Its PAW file is pslibrary's, regenerated with an added f projector that was set by agreement with VASP.", "The gap in r²SCAN is usually too narrow, but the 4f levels that are left out, above all Pr's and Tb's, can really lie inside a wide gap, and make the real one narrower still."], "caution": "The crystal's structure or ground state is in some doubt; see the notes after the results.", "values": {"surface_energy_J_per_m2": 0.35, "ionisation_energy_eV": 6.87, "electron_affinity_eV": 3.11, "ionisation_energy_hse06_eV": 7.35, "electron_affinity_hse06_eV": 2.91, "gap_at_face_eV": 3.76, "tensile_surface_stress_averaged_over_directions_N_per_m": 0.8, "outer_atoms_move_out_from_slab_middle_A": {"Cl": 0.0}}, "structure": {"cell": {"a": 13.475, "b": 6.88, "c": 6.273}, "sites": [["Nd", "8d", 0.0921, 0.1759, 0.0058], ["N", "4c", 0, 0.9925, 0.25], ["Cl", "4c", 0, 0.5017, 0.25], ["Cl", "8d", 0.2173, 0.1418, 0.3991]], "relaxed_in": "r²SCAN", "starting_structure": "a calculated one from the Materials Project", "slab": {"atoms": 48, "thickness_A": 27.0, "surface_cell": {"a": 6.27, "b": 6.88, "gamma": 90.0}}}, "ground_state": {"method": "r²SCAN", "program": "our DFT code", "energy_above_hull_meV_per_atom": 0, "magnetic_order_without_4f_moments": "none"}, "notes_on_the_results": {"notes": ["The remaining notes are on the crystal's structure and ground state.", "Learned potentials relaxed some other structures of this formula and put them higher, and DFT didn't calculate them, so one may still be lower."]}, "run_times": {"this_property": ["The learned potential PET-OMat, first guess at the structure, which DFT may not use (24 atoms): 11 s on 4 vCPUs (AMD EPYC).", "The learned potential PET-OMat, screening and relaxations of candidate slabs, 3 runs (at most 128 atoms): from 1.8 min (1 face) to 8.4 min (14 faces) on 16 vCPUs, summing to 12 min.", "Our DFT code, r²SCAN relaxation in a fixed cell, 8 runs (cell with vacuum): from 19 s (24 atoms, 9 k-points, 5 steps) to 62 s (72 atoms, 6 k-points, 6 steps) on 16 vCPUs (AMD EPYC), summing to 5.4 min.", "Our DFT code, r²SCAN single point, 7 runs: from 23 s (24 atoms, 4 k-points, cell with vacuum) to 44 s (48 atoms, 2 k-points, cell with vacuum) on 4 vCPUs (AMD EPYC), summing to 3.9 min.", "Our DFT code, r²SCAN single point, 8 runs (cell with vacuum): from 8 s (48 atoms, 2 k-points) to 80 s (72 atoms, 8 k-points) on 16 vCPUs, summing to 5.0 min.", "Our DFT code, r²SCAN single point with band energies, 4 runs (cell with vacuum): from 43 s (48 atoms, 12 k-points, bands at 16 k-points) to 88 s (72 atoms, 8 k-points, bands at 17 k-points) on 16 vCPUs (AMD EPYC), summing to 4.4 min.", "Our DFT code, r²SCAN single point with band energies, 2 runs (24 atoms, bands at 1 k-point): 14 s (8 k-points) and 18 s (18 k-points) on 4 vCPUs (AMD EPYC).", "Our DFT code, HSE06 single point with band energies (24 atoms, 8 k-points, bands at 3 k-points): 2.2 min on 16 vCPUs (AMD EPYC).", "Our DFT code, HSE06 single point, 4 runs (cell with vacuum): from 2.3 min (24 atoms, 4 k-points) to 37 min (48 atoms, 2 k-points) on 16 vCPUs, summing to 72 min.", "Together these used 27 vCPU-hours.", "These runs were for 4 cuts of its faces together."]}}